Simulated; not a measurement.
{"formula": "Cs2TbHoS4", "space_group": "P-3m1", "property": "effective masses", "method": {"name": "r²SCAN+rVV10 without spin–orbit coupling or phonons, as the bare bands' conductivity masses, averaged over each edge's carriers at 300 K", "program": "Our DFT code and BoltzTraP2 26.3.1", "known_error": "We have no test with 4f electrons in the core, and in our tests against HSE06 with spin–orbit coupling, r²SCAN's mean masses were 8% off for the electrons of 12 semiconductors and 13% off for the holes of nine, which were mostly too light."}, "notes": ["A carrier's mass is the harmonic mean over directions.", "The distance to the next band is the least at one k-point, among the states within 0.1 eV of the edge.", "Real 4f levels, which are left out, can lie within the gap, and then take the place of a band edge.", "Spin–orbit coupling splits a degenerate valence top, and can make the holes' density-of-states mass lighter.", "The remaining notes are on the crystal's structure and ground state.", "Tb and Ho are calculated as trivalent, with their 4f electrons held in the core, so those moments and levels are left out. Their PAW files are pslibrary's, regenerated with an added f projector that was set by agreement with VASP.", "The gap in r²SCAN+rVV10 is usually too narrow, but the 4f levels that are left out, above all Pr's and Tb's, can really lie inside a wide gap, and make the real one narrower still."], "caution": "Some of these results are doubtful; see the notes after them.", "values": {"electron_mass_mₑ": 0.49, "electron_masses_by_direction_mₑ": {"in the ab plane": 0.47, "along c": 0.56}, "electron_density_of_states_mass_mₑ": 1.2, "effective_density_of_conduction_states_at_300_K_per_cm3": 3.1e+19, "conduction_bottom_at": "M", "distance_to_the_next_conduction_band_eV": 0.34, "hole_mass_mₑ": 1.3, "hole_masses_by_direction_mₑ": {"in the ab plane": 0.87, "along c": 12}, "hole_density_of_states_mass_mₑ": 3.7, "effective_density_of_valence_states_at_300_K_per_cm3": 1.8e+20, "valence_top_at": "Γ", "distance_to_the_next_valence_band_eV": 0.0}, "structure": {"cell": {"a": 4.052, "c": 16.009}, "sites": [["Cs", "2d", "1/3", "2/3", 0.2509], ["Tb", "1a", 0, 0, 0], ["Ho", "1b", 0, 0, 0.5], ["S", "2d", "1/3", "2/3", 0.5907], ["S", "2d", "1/3", "2/3", 0.9074]], "relaxed_in": "r²SCAN+rVV10", "starting_structure": "a calculated one from the Open Quantum Materials Database"}, "ground_state": {"method": "r²SCAN+rVV10", "program": "our DFT code", "energy_above_hull_meV_per_atom": 0, "magnetic_order_without_4f_moments": "none"}, "notes_on_the_results": {"notes": ["Two bands meet at the valence top, to within 5 meV.", "A check of the slopes at some points suggests that the interpolation makes the holes about 11% too heavy."]}, "run_times": {"this_property": ["Our DFT code, r²SCAN+rVV10 single point with band energies (8 atoms, 72 k-points, bands at 36 k-points): 10 s on 4 vCPUs (Intel Xeon).", "Our DFT code, r²SCAN+rVV10 single point with band energies, 4 runs (8 atoms, 72 k-points): from 7 s (bands at 167 k-points) to 11 s (bands at 320 k-points) on 16 vCPUs (Intel Xeon), summing to 38 s.", "BoltzTraP2, band interpolation and Boltzmann transport (8 atoms, 8 bands, 411 irreducible k-points): 5 s on 4 vCPUs (AMD EPYC).", "Together these used 11 vCPU-minutes."]}}